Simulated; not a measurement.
{"formula": "ScGa", "space_group": "Cmcm", "property": "vacancy", "of": {"defect": "Ga vacancy", "charge": 0}, "method": {"name": "r²SCAN supercell, relaxed in a fixed cell", "program": "dft", "known_error": "In 25 pure metals the vacancy's energy was 0.3 eV from the measured one on average and up to 1.1 eV off; no alloy or metallic compound was checked, and of magnetic compounds only two oxides, whose O vacancies were 0.3 and 0.9 eV too high."}, "notes": ["It is in a ferromagnetic supercell of 48 atoms that repeats every 10.2 Å.", "In the compound the chemical potential of Ga is at most its element's, and wherever it is lower, the vacancy costs less by as much."], "caution": "The crystal's structure or ground state is in some doubt; see the notes after the results.", "values": {"formation_energy_with_its_atom_put_in_its_element_eV": 2.34, "the_same_with_no_atom_moved_eV": 2.4, "element_as": "α-Ga (space group Cmce)", "change_of_net_moment_muB": 1.4}, "structure": {"cell": {"a": 4.039, "b": 10.174, "c": 3.876}, "sites": [["Sc", "4c", 0, 0.1381, 0.25], ["Ga", "4c", 0, 0.4199, 0.25]], "relaxed_in": "r²SCAN", "starting_structure": "a measured one from the Crystallography Open Database"}, "ground_state": {"method": "r²SCAN", "program": "dft", "energy_above_hull_meV_per_atom": 0, "magnetic_order": "ferromagnetic", "kind_of_order_is_decided_in_this_method": false}, "notes_on_the_results": {"notes": ["Relaxing moves the nearest atoms: 2 Ga by 0.09 Å inwards; 7 Sc by 0.04 Å outwards on average.", "A learned potential (PET-OMat) gave DFT its first guess, and found no other low minimum by pushing the atoms around this vacancy.", "The remaining notes are on the crystal's structure and ground state.", "Learned potentials relaxed some other structures of this formula and put them higher, and DFT didn't calculate them, so one may still be lower.", "The magnetic order is undecided, since the lowest states are too close to rank with confidence. DFT often gives a metal weak moments that the real one lacks, so this one's may not be real."]}, "run_times": {"this_property": ["The learned potential PET-OMat, relaxations of a supercell with a vacancy (47 atoms, 1 defect position): 26 s on 16 vCPUs (AMD EPYC).", "r²SCAN relaxation in a fixed cell, 2 runs (3×3×3 k-mesh, spin-polarised, 4 steps): 83 s (47 atoms) and 89 s (48 atoms) on 16 vCPUs (AMD EPYC).", "r²SCAN single point, 2 runs (4 atoms, spin-polarised): 11 s (324 k-points) and 31 s (1,728 k-points) on 4 vCPUs (AMD EPYC).", "r²SCAN single point, 2 runs (47 atoms, spin-polarised): 1.9 min (3×3×3 k-mesh) and 5.4 min (144 k-points) on 16 vCPUs (AMD EPYC).", "Together these used 2.9 vCPU-hours.", "Its runs, timed or not, include those on the perfect crystal, but not any shared ones behind its element's energy."]}}